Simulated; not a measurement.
{"formula": "Sr3Al5", "space_group": "P6_3/mmc", "property": "plasma frequency and Fermi velocity", "method": {"name": "r²SCAN", "program": "The DFT code and BoltzTraP2 26.3.1", "known_error": "In our tests on 28 metals, its plasma frequencies missed the measured ones by 13% in the median and were mostly too high, most of all in the magnets Fe and FeSn, at 1.7 and 2.6 times the measured."}, "notes": ["BoltzTraP2 interpolated the bands from 700 irreducible k-points. The sums over the Fermi surface are at 300 K, without spin–orbit coupling. The plasma frequency is Drude's, unscreened. All electrons are taken to have one mean free path λ, which isn't calculated. Correlations that make electrons heavier are left out."], "structure": {"cell": {"a": 5.803, "c": 14.49}, "sites": [["Sr", "2a", 0, 0, 0], ["Sr", "4f", "1/3", "2/3", 0.1255], ["Al", "4f", "1/3", "2/3", 0.605], ["Al", "6h", 0.8384, 0.6768, 0.25]], "relaxed_in": "r²SCAN", "starting_structure": "a calculated one, made by putting other elements into a structure from the Materials Project or the Crystallography Open Database and relaxing it with the learned potential PET-OMat"}, "values": {"plasma_frequency_eV": 3.19, "rms_fermi_velocity_1e5_m_per_s": 5.4, "resistivity_times_mean_free_path_1e-16_ohm_m2": 27.0, "lowest_plasma_frequency_eV": 3.0, "highest_plasma_frequency_eV": 3.27, "resistivity_times_mean_free_path_along_best_axis_1e-16_ohm_m2": 26.0, "resistivity_times_mean_free_path_along_worst_axis_1e-16_ohm_m2": 29.4}, "ground_state": {"method": "r²SCAN", "program": "dft", "energy_above_hull_meV_per_atom": 1, "magnetic_order": "none"}, "notes_on_the_results": {"notes": ["The plasma frequency is 3.27 eV in the ab plane and 3.00 along c, with a root mean square of 3.19. On their own k-mesh, these sums have 0.35 states per eV and atom at the Fermi level.", "The resistivity times λ is 26.0 × 10⁻¹⁶ Ω m² in the ab plane and 29.4 along c, with a harmonic mean of 27.0."]}, "run_times": {"this_property": ["r²SCAN single point with band energies, 9 runs (16 atoms, 147 k-points): from 7 s (bands at 30 k-points) to 28 s (bands at 700 k-points) on 16 vCPUs (AMD EPYC), summing to 2.4 min.", "BoltzTraP2, band interpolation and Boltzmann transport, 5 runs (16 atoms, 6 bands): from 3 s (30 irreducible k-points) to 9 s (700 irreducible k-points) on 4 vCPUs (AMD EPYC), summing to 23 s.", "Together these used 39 vCPU-minutes."]}}